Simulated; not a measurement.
{"formula": "Mn2SnV3(PO4)6", "space_group": "P1", "property": "band gap and magnetic moments under pressure", "method": {"name": "r²SCAN+U (U = 1.7 eV on Mn and 1 eV on V), from cells of slightly less and more volume with the shape and atoms relaxed, at 0 K", "program": "dft", "known_error": "In our tests of r²SCAN on nine mostly stiff crystals without moments, the gap's dE/d ln V was on average 1.0 eV from the measured one and its dE/dP 7 meV per GPa, though a soft crystal's error per GPa can be many times that, and those tests say nothing of a magnet's slopes."}, "notes": ["The slopes leave out spin–orbit coupling, which can change them.", "The remaining notes are on the crystal's structure and ground state.", "In our tests on oxides, the gap in r²SCAN with a U missed measured ones by 0.5 eV on average, and was about as often too wide as too narrow.", "r²SCAN+U can choose the wrong magnetic order, or give one to a crystal that really has none.", "With a U, an order of the d orbitals can distort a crystal far more than it really does."], "caution": "Some of these results are doubtful; see the notes after them.", "structure": {"cell": {"a": 8.562, "b": 8.566, "c": 8.591, "alpha": 90.28, "beta": 119.69, "gamma": 119.87}, "sites": [["Mn", "1a", 0, 0, 0], ["Mn", "1a", 0.0097, 0.4952, 0.5062], ["Sn", "1a", 0.7137, 0.6439, 0.3579], ["V", "1a", 0.2825, 0.8564, 0.1426], ["V", "1a", 0.2877, 0.359, 0.6433], ["V", "1a", 0.7107, 0.1454, 0.8568], ["P", "1a", 0.1996, 0.4553, 0.245], ["P", "1a", 0.2122, 0.9616, 0.4615], ["P", "1a", 0.4999, 0.249, 0.041], ["P", "1a", 0.5008, 0.7549, 0.9567], ["P", "1a", 0.7892, 0.5408, 0.7509], ["P", "1a", 0.7915, 0.0451, 0.5464], ["O", "1a", 0.0149, 0.2598, 0.082], ["O", "1a", 0.0372, 0.7637, 0.4494], ["O", "1a", 0.1734, 0.4414, 0.4095], ["O", "1a", 0.1791, 0.9418, 0.2673], ["O", "1a", 0.1817, 0.1129, 0.4984], ["O", "1a", 0.1839, 0.6145, 0.1841], ["O", "1a", 0.324, 0.0879, 0.0596], ["O", "1a", 0.3276, 0.5887, 0.7662], ["O", "1a", 0.3802, 0.8111, 0.9968], ["O", "1a", 0.392, 0.3176, 0.8905], ["O", "1a", 0.4113, 0.4794, 0.2967], ["O", "1a", 0.4339, 0.0027, 0.6209], ["O", "1a", 0.5674, 0.4998, 0.6776], ["O", "1a", 0.5749, 0.9997, 0.3853], ["O", "1a", 0.6198, 0.1849, 0.0008], ["O", "1a", 0.6359, 0.704, 0.1169], ["O", "1a", 0.6736, 0.9178, 0.934], ["O", "1a", 0.6862, 0.4117, 0.2386], ["O", "1a", 0.8104, 0.3811, 0.8148], ["O", "1a", 0.8216, 0.0687, 0.7411], ["O", "1a", 0.8225, 0.8859, 0.5263], ["O", "1a", 0.8251, 0.5509, 0.5886], ["O", "1a", 0.9648, 0.7348, 0.9106], ["O", "1a", 0.9749, 0.2365, 0.5643]], "relaxed_in": "r²SCAN+U (U = 1.7 eV on Mn and 1 eV on V)", "starting_structure": "a calculated one from the Materials Project"}, "values": {"gap_slope_with_pressure_meV_per_GPa": -3.8, "gap_slope_with_log_volume_eV": 0.54, "least_direct_gap_slope_with_log_volume_eV": 0.52, "log_moment_slope_with_log_volume": 0.13, "hydrostatic_bulk_modulus_GPa": 142}, "ground_state": {"method": "r²SCAN+U", "program": "dft", "energy_above_hull_meV_per_atom": 9, "band_gap_eV": 0.41, "band_gap_with_spin_orbit_eV": 0.41, "magnetic_order": "antiferromagnetic", "kind_of_order_is_decided_in_this_method": false}, "notes_on_the_results": {"notes": ["With 2% less and more volume (steps of 0.02 in ln V), and the shape and atoms relaxed, in the same magnetic order, the pressure changes by +2.97 and −2.71 GPa, which is a bulk modulus of 142 GPa. Each 1% of volume changes a by 0.37%, b by 0.37% and c by 0.29%, and the angles too.", "The r²SCAN+U gap changes by −10 meV when squeezed and by +11 meV when stretched, so dE/d ln V is 0.54 eV and dE/dP is −3.8 meV per GPa.", "The gap stays direct, so the least direct gap has nearly the same slope.", "The integral of the spin density's size, which is 0.42 μB per atom, changes by −0.26% when squeezed and by +0.27% when stretched, so d ln m/d ln V is 0.13.", "A slope of under 1 eV in the volume is within the method's error, so even its sign is unsure.", "The remaining notes are on the crystal's structure and ground state.", "The crystal's structure is within 0.1 Å of space group R3.", "The crystal's relaxation began in space group R3 with 36 atoms in the primitive cell, and didn't keep that symmetry.", "The magnetic order is undecided, since the lowest states are too close to rank with confidence."]}, "run_times": {"this_property": ["r²SCAN+U relaxation in a fixed cell, 9 runs (72 atoms, 60 k-points, spin-polarised): from 11 min (4 steps) to 27 min (8 steps) on 16 vCPUs (AMD EPYC), summing to 2.5 h.", "r²SCAN+U single point with band energies, 3 runs (72 atoms, 60 k-points, spin-polarised): from 4.0 min (bands at 48 k-points) to 5.3 min (bands at 49 k-points) on 16 vCPUs (AMD EPYC), summing to 14 min.", "Together these used 44 vCPU-hours."]}}